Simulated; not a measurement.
{"formula": "Ni2V2O7", "space_group": "P2_1/c", "property": "band gap and magnetic moments under pressure", "method": {"name": "r²SCAN+U (U = 2.4 eV on Ni and 1 eV on V), from cells of slightly less and more volume with the shape and atoms relaxed, at 0 K", "program": "dft", "known_error": "In our tests of r²SCAN on nine mostly stiff crystals without moments, the gap's dE/d ln V was on average 1.0 eV from the measured one and its dE/dP 7 meV per GPa, though a soft crystal's error per GPa can be many times that, and those tests say nothing of a magnet's slopes."}, "notes": ["The remaining notes are on the crystal's structure and ground state.", "In our tests on oxides of divalent Mn or Ni, the gap in r²SCAN with a U was mostly too narrow, by up to 1.8 eV.", "r²SCAN+U can choose the wrong magnetic order, or give one to a crystal that really has none."], "caution": "The crystal's structure or ground state is in some doubt; see the notes after the results.", "structure": {"cell": {"a": 6.533, "b": 8.295, "c": 9.361, "beta": 99.97}, "sites": [["Ni", "4e", 0.1463, 0.1215, 0.4633], ["Ni", "4e", 0.3035, 0.1127, 0.1792], ["V", "4e", 0.1942, 0.0191, 0.8128], ["V", "4e", 0.362, 0.7404, 0.0315], ["O", "4e", 0.0282, 0.0836, 0.2477], ["O", "4e", 0.1467, 0.6206, 0.9933], ["O", "4e", 0.1691, 0.1307, 0.9599], ["O", "4e", 0.2557, 0.1416, 0.6813], ["O", "4e", 0.3207, 0.6256, 0.6519], ["O", "4e", 0.3961, 0.6305, 0.3763], ["O", "4e", 0.4272, 0.1262, 0.3949]], "relaxed_in": "r²SCAN+U (U = 2.4 eV on Ni and 1 eV on V)", "starting_structure": "a measured one from the Crystallography Open Database"}, "values": {"gap_slope_with_pressure_meV_per_GPa": -8.9, "gap_slope_with_log_volume_eV": 1.02, "least_direct_gap_slope_with_log_volume_eV": 1.02, "log_moment_slope_with_log_volume": 0.09, "hydrostatic_bulk_modulus_GPa": 115}, "ground_state": {"method": "r²SCAN+U", "program": "dft", "energy_above_hull_meV_per_atom": 0, "band_gap_eV": 2.82, "magnetic_order": "antiferromagnetic", "kind_of_order_is_decided_in_this_method": false}, "notes_on_the_results": {"notes": ["With 2% less and more volume (steps of 0.02 in ln V), and the shape and atoms relaxed, in the same magnetic order, the pressure changes by +2.37 and −2.23 GPa, which is a bulk modulus of 115 GPa. Each 1% of volume changes a by 0.36%, b by 0.31% and c by 0.36%, and the angles too.", "The r²SCAN+U gap changes by −21 meV when squeezed and by +20 meV when stretched, so dE/d ln V is 1.02 eV and dE/dP is −8.9 meV per GPa.", "The gap stays direct, so the least direct gap has nearly the same slope.", "The integral of the spin density's size, which is 0.35 μB per atom, changes by −0.19% when squeezed and by +0.18% when stretched, so d ln m/d ln V is 0.09.", "The remaining notes are on the crystal's structure and ground state.", "The magnetic order is undecided, since the lowest states are too close to rank with confidence."]}, "run_times": {"this_property": ["r²SCAN+U relaxation in a fixed cell, 7 runs (44 atoms, 72 k-points, spin-polarised): from 2.6 min (2 steps) to 7.7 min (5 steps) on 16 vCPUs, summing to 34 min.", "r²SCAN+U single point with band energies, 3 runs (44 atoms, 72 k-points, spin-polarised): from 99 s (bands at 30 k-points) to 2.5 min (bands at 49 k-points) on 16 vCPUs (AMD EPYC), summing to 6.2 min.", "Together these used 11 vCPU-hours."]}}